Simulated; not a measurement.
{"material": "amorphous SiO₂/largely crystalline HfO₂ with an oxide layer of Lu, at 3.6×10¹⁴ cations/cm²", "family": "thinner and thicker dipole layers between amorphous silica and largely crystalline hafnia", "design": {"dopant": "Lu", "codopant": null, "share": 50, "cations": 4}, "added_cations_1e14_per_cm2": {"Lu": 3.63}, "method": "Learned potentials made this structure. NEP89 quenched the two films, and PET-MAD relaxed them, and then, with every mass set to 25 u, melted the middle of the stack at 5000 K, held it at 3200 K for 4.5 ps, cooled it to 1400 K in 9 ps and then to 100 K, and relaxed it. r²SCAN at 500 eV (PAW, Γ point, dipole correction) then relaxed it for up to 12 steps, towards 0.12 eV/Å. Atoms tagged 0 stayed where the potentials put them, and those tagged 2 moved as one body. The undoped stacks' and crystalline oxides' values were calculated beforehand in the DFT code, with the same PAW files. A threshold shift is the vacuum step of a blank, which is the same stack with a layer of HfO₂, less this stack's. The blank's layer has as many cations as this one. What HSE06 adds to the blank is taken from a blank with eight. No cell was tested for whether bonds still join the silica to the hafnia.", "check_against_measurements": "At this dose the method failed its check. With La, Al and Y, mean shifts from the blank were 0.165 V off, where predicting no shift gives 0.166, though the three came out in the measured order. From the stack with no layer, which wasn't the check's zero, they were 0.05 V off. The measured values were interpolated or scaled from other doses, and the other elements and quantities are unchecked at this one. No measured shift was compared for Lu.", "limits": "There is no silicon channel, gate metal or fixed charge, and the layer was put at the interface by hand. The potentials have no explicit long-range electrostatics. PET-MAD's energies favour large dipoles more than r²SCAN's do, so it probably exaggerates differences between layers. The slab's free faces can set its gap. The melt's height is fixed by an assumed volume for each oxide, which the added thickness mostly repeats.", "note": "This is one small glass. Its step scatters from glass to glass by 0.6 to 1.2 V, depending on the layer, so only the mean of many is a prediction. A state's shares are as the DFT code divides it among the atoms, and another division would give other shares.", "zero_of_the_shifts": "The blank only adds HfO₂ to HfO₂, which should shift nothing, yet its vacuum step lies 0.21 ± 0.05 V from that of the stack with no layer, for an unknown cause. So the zero of these shifts is unsure by about that much, and those from the blank were mostly more negative than the measured ones. This layer's mean shift is negative from the blank and positive from the stack with no layer, so the calculation doesn't show which way it moves a threshold.", "threshold_shift_of_all_cells_V": {"mean": -0.047, "standard_error": 0.087, "cells": 128, "mean_from_the_stack_with_no_layer": 0.166}, "r2SCAN": {"vacuum_step_hafnia_less_silica_eV": -1.126, "slab_gap_eV": 4.389, "highest_filled_state_shares": {"O": 0.94, "Si": 0.01, "Hf": 0.04, "Lu": 0.01}, "lowest_empty_state_shares": {"O": 0.39, "Si": 0.0, "Hf": 0.61, "Lu": 0.0}, "threshold_shift_V": -0.187, "largest_force_left_eV_per_angstrom": 0.07, "dopants": {"Lu": {"effective_coordination_number": 4.97, "oxygen_bond_angstrom": 2.163, "share_of_its_oxygens_on_Si": 0.4, "share_of_its_oxygens_on_Hf": 0.75}}, "Si_O_Si_bridges": 41, "oxygens_on_one_Si": 14, "O_O_bonds": 0}, "structure_from_the_learned_potentials": {"cell_angstrom": [10.5, 10.5, 28.0], "elements": "O Si O Si O O O Si Si Si Si O O O O O O O Si O O O O O O O O Si Si O O O Si Si Si Si O O O O O Si O Si Si O O Si O O O Si Si Si O O Si O O O O O O O O O O Si Si O O Si O O O O Hf O Hf O Hf O O O O O O O Hf O O O O Hf O Hf Hf Hf Hf Hf O O O O O O O O Hf Hf O O O O O O O O Hf Hf O O Hf O Hf O O Hf O Hf O Hf O O Hf O Hf O Hf Hf O Hf O O O O O Lu O Lu O O Lu Lu", "tags": "1110001101110111100011001101110100101100111100011110000000010000010000011221121111111212211212212211222212111121112221121222222221121121221211221111111111", "positions_angstrom": [[8.764, 4.176, 12.453], [3.688, 1.009, 15.141], [7.722, 2.6, 10.422], [8.991, 2.382, 6.586], [5.299, 9.043, 7.485], [9.316, 6.219, 5.5], [0.769, 7.146, 14.672], [8.815, 0.063, 11.676], [4.609, 7.704, 8.068], [1.562, 3.051, 11.104], [3.368, 4.507, 17.441], [2.899, 6.126, 13.621], [9.418, 9.768, 7.848], [7.514, 9.737, 12.084], [6.868, 5.574, 9.725], [1.819, 3.436, 12.606], [4.25, 5.182, 9.824], [3.86, 3.095, 8.373], [1.38, 1.75, 6.945], [6.755, 5.609, 5.493], [2.537, 1.751, 10.85], [4.933, 7.604, 9.663], [10.026, 8.776, 5.499], [5.055, 3.831, 6.234], [2.256, 4.816, 16.214], [8.779, 0.413, 10.073], [8.08, 2.36, 7.94], [5.462, 6.15, 10.3], [9.44, 5.682, 12.079], [8.799, 6.589, 13.304], [10.437, 7.407, 7.698], [10.297, 10.009, 11.988], [5.292, 5.45, 6.166], [2.692, 6.386, 6.517], [2.542, 0.716, 9.622], [8.342, 5.941, 9.126], [5.584, 6.18, 11.878], [9.322, 5.698, 10.437], [0.071, 2.704, 6.858], [8.96, 0.892, 5.882], [1.922, 4.12, 9.929], [1.52, 6.8, 13.224], [10.418, 2.769, 10.904], [0.831, 9.081, 11.158], [9.948, 10.167, 6.349], [8.339, 5.241, 7.685], [8.464, 3.611, 5.667], [7.756, 1.401, 9.237], [8.739, 1.498, 12.553], [2.615, 10.341, 15.458], [4.541, 0.739, 13.801], [4.161, 2.634, 6.851], [5.199, 0.071, 8.0], [8.218, 5.172, 6.066], [0.951, 0.298, 6.347], [2.693, 2.35, 6.18], [10.4, 7.28, 6.067], [2.547, 5.174, 7.61], [3.906, 0.121, 8.978], [10.375, 8.335, 10.095], [8.208, 7.57, 8.967], [5.4, 6.366, 7.533], [3.919, 6.022, 5.483], [6.625, 0.3, 8.708], [1.715, 1.569, 8.508], [1.863, 9.88, 10.233], [4.995, 1.237, 6.874], [9.597, 8.398, 8.697], [3.162, 4.442, 8.938], [3.12, 7.67, 7.411], [1.366, 6.71, 5.665], [8.93, 2.8, 11.53], [8.075, 6.349, 18.546], [1.759, 9.784, 22.513], [1.76, 6.286, 22.517], [2.362, 8.146, 17.288], [3.953, 1.296, 18.465], [1.758, 2.783, 22.513], [1.241, 6.464, 16.936], [3.074, 3.085, 18.129], [8.79, 1.181, 15.143], [2.952, 5.919, 18.201], [0.517, 5.738, 12.446], [7.758, 1.353, 17.072], [7.641, 4.255, 17.187], [4.164, 4.536, 20.504], [2.977, 2.418, 15.186], [9.414, 4.542, 20.502], [2.91, 8.034, 22.089], [10.215, 0.714, 16.632], [1.558, 8.1, 12.219], [9.418, 8.034, 20.504], [5.452, 6.431, 18.877], [2.906, 1.034, 22.086], [6.685, 1.036, 20.7], [9.322, 7.926, 14.936], [0.324, 9.784, 20.984], [5.575, 6.286, 20.988], [4.061, 7.825, 18.407], [9.115, 8.1, 18.38], [9.411, 1.04, 20.501], [1.439, 4.536, 20.699], [9.45, 9.788, 22.452], [9.448, 2.788, 22.453], [9.971, 5.313, 16.403], [9.452, 6.286, 22.459], [7.945, 9.699, 18.479], [0.192, 6.289, 18.731], [1.309, 9.885, 16.876], [9.318, 4.703, 18.3], [6.689, 4.537, 20.698], [9.489, 9.768, 14.555], [10.005, 2.817, 18.71], [4.927, 4.529, 16.883], [4.16, 1.035, 20.503], [7.011, 6.285, 22.516], [4.201, 9.787, 22.461], [4.82, 1.102, 16.478], [6.001, 9.972, 13.406], [8.156, 1.036, 22.085], [2.34, 0.268, 18.212], [4.201, 6.283, 22.457], [8.16, 8.035, 22.088], [1.444, 8.035, 20.697], [2.907, 4.533, 22.087], [7.008, 2.788, 22.514], [6.691, 8.034, 20.699], [5.571, 2.787, 20.987], [7.01, 9.784, 22.514], [9.256, 0.905, 18.409], [5.008, 9.777, 18.707], [5.572, 9.784, 20.988], [7.041, 10.392, 14.981], [0.0, 9.753, 18.838], [0.321, 2.786, 20.984], [7.233, 2.689, 14.981], [8.158, 4.536, 22.087], [1.435, 1.035, 20.697], [6.254, 2.822, 16.813], [0.323, 6.287, 20.988], [5.7, 2.444, 18.728], [6.528, 6.225, 17.12], [4.166, 8.041, 20.506], [4.198, 2.785, 22.456], [5.258, 8.347, 13.906], [5.261, 7.845, 16.796], [10.389, 8.181, 16.75], [6.423, 9.712, 16.954], [6.626, 5.699, 15.127], [8.398, 4.456, 14.851], [7.888, 7.866, 16.47], [9.938, 2.828, 14.825], [1.456, 3.589, 14.576], [5.006, 6.352, 13.784]]}, "structure_after_r2SCAN": {"cell_angstrom": [10.5, 10.5, 28.0], "elements": "O Si O Si O O O Si Si Si Si O O O O O O O Si O O O O O O O O Si Si O O O Si Si Si Si O O O O O Si O Si Si O O Si O O O Si Si Si O O Si O O O O O O O O O O Si Si O O Si O O O O Hf O Hf O Hf O O O O O O O Hf O O O O Hf O Hf Hf Hf Hf Hf O O O O O O O O Hf Hf O O O O O O O O Hf Hf O O Hf O Hf O O Hf O Hf O Hf O O Hf O Hf O Hf Hf O Hf O O O O O Lu O Lu O O Lu Lu", "tags": "1110001101110111100011001101110100101100111100011110000000010000010000011221121111111212211212212211222212111121112221121222222221121121221211221111111111", "positions_angstrom": [[8.771, 4.188, 12.326], [3.545, 1.076, 14.856], [7.643, 2.589, 10.399], [8.991, 2.382, 6.586], [5.299, 9.043, 7.485], [9.316, 6.219, 5.5], [0.66, 7.261, 14.515], [8.832, 0.065, 11.607], [4.609, 7.704, 8.068], [1.495, 3.025, 11.022], [3.221, 4.614, 17.226], [2.811, 6.146, 13.579], [9.418, 9.768, 7.848], [7.497, 9.764, 11.929], [6.878, 5.578, 9.751], [1.667, 3.445, 12.515], [4.253, 5.171, 9.82], [3.86, 3.095, 8.373], [1.38, 1.75, 6.945], [6.755, 5.609, 5.493], [2.497, 1.729, 10.842], [4.922, 7.596, 9.657], [10.026, 8.776, 5.499], [5.055, 3.831, 6.234], [2.067, 4.885, 16.043], [8.825, 0.463, 10.016], [8.08, 2.36, 7.94], [5.456, 6.145, 10.297], [9.444, 5.692, 11.961], [8.734, 6.608, 13.118], [10.437, 7.407, 7.698], [10.334, 10.072, 11.919], [5.292, 5.45, 6.166], [2.692, 6.386, 6.517], [2.534, 0.708, 9.605], [8.342, 5.941, 9.126], [5.548, 6.183, 11.87], [9.394, 5.661, 10.33], [0.071, 2.704, 6.858], [8.96, 0.892, 5.882], [1.899, 4.106, 9.883], [1.471, 6.853, 13.136], [10.365, 2.735, 10.759], [0.84, 9.104, 11.107], [9.948, 10.167, 6.349], [8.339, 5.241, 7.685], [8.464, 3.611, 5.667], [7.744, 1.405, 9.218], [8.73, 1.509, 12.484], [2.438, 10.413, 15.104], [4.394, 0.864, 13.505], [4.161, 2.634, 6.851], [5.199, 0.071, 8.0], [8.218, 5.172, 6.066], [0.951, 0.298, 6.347], [2.693, 2.35, 6.18], [10.4, 7.28, 6.067], [2.547, 5.174, 7.61], [3.906, 0.121, 8.978], [10.348, 8.332, 10.103], [8.208, 7.57, 8.967], [5.4, 6.366, 7.533], [3.919, 6.022, 5.483], [6.625, 0.3, 8.708], [1.715, 1.569, 8.508], [1.861, 9.851, 10.138], [4.995, 1.237, 6.874], [9.597, 8.398, 8.697], [3.162, 4.442, 8.938], [3.12, 7.67, 7.411], [1.366, 6.71, 5.665], [8.904, 2.8, 11.438], [7.929, 6.441, 18.295], [1.582, 9.882, 22.212], [1.583, 6.385, 22.216], [2.203, 8.26, 17.008], [3.788, 1.38, 18.168], [1.58, 2.882, 22.213], [1.091, 6.574, 16.692], [2.931, 3.194, 17.913], [8.622, 1.258, 14.881], [2.809, 6.046, 17.951], [0.502, 5.784, 12.345], [7.593, 1.46, 16.795], [7.474, 4.319, 16.958], [3.987, 4.635, 20.203], [2.868, 2.497, 15.013], [9.236, 4.64, 20.202], [2.733, 8.133, 21.788], [10.046, 0.769, 16.34], [1.599, 8.137, 12.14], [9.24, 8.132, 20.203], [5.282, 6.536, 18.6], [2.729, 1.133, 21.785], [6.508, 1.135, 20.399], [9.153, 7.973, 14.741], [0.147, 9.883, 20.683], [5.398, 6.384, 20.687], [3.897, 7.93, 18.11], [8.937, 8.221, 18.122], [9.233, 1.139, 20.2], [1.262, 4.635, 20.398], [9.273, 9.887, 22.151], [9.271, 2.887, 22.153], [9.797, 5.435, 16.12], [9.275, 6.384, 22.158], [7.771, 9.82, 18.206], [0.034, 6.377, 18.46], [1.149, 9.972, 16.545], [9.164, 4.794, 18.021], [6.512, 4.636, 20.397], [9.293, 9.796, 14.318], [9.86, 2.912, 18.414], [4.758, 4.641, 16.598], [3.983, 1.134, 20.203], [6.834, 6.384, 22.216], [4.024, 9.885, 22.16], [4.674, 1.123, 16.194], [5.87, 10.108, 13.112], [7.978, 1.135, 21.784], [2.141, 0.431, 17.848], [4.024, 6.382, 22.156], [7.983, 8.134, 21.787], [1.267, 8.134, 20.397], [2.729, 4.632, 21.787], [6.831, 2.886, 22.214], [6.514, 8.133, 20.399], [5.394, 2.886, 20.686], [6.833, 9.883, 22.213], [9.098, 1.005, 18.112], [4.834, 9.866, 18.41], [5.395, 9.883, 20.688], [6.866, 10.512, 14.704], [-0.165, 9.851, 18.55], [0.144, 2.885, 20.684], [7.063, 2.796, 14.699], [7.981, 4.635, 21.786], [1.258, 1.134, 20.396], [6.083, 2.905, 16.513], [0.146, 6.385, 20.687], [5.526, 2.535, 18.424], [6.393, 6.31, 16.907], [3.989, 8.14, 20.206], [4.021, 2.884, 22.155], [5.137, 8.509, 13.666], [5.083, 7.897, 16.488], [10.217, 8.274, 16.512], [6.254, 9.792, 16.662], [6.567, 5.823, 14.929], [8.273, 4.54, 14.627], [7.711, 7.99, 16.248], [9.769, 2.903, 14.672], [1.285, 3.631, 14.472], [4.893, 6.494, 13.743]]}, "run_times": ["melt and quench of 2 cells with the learned potential PET-MAD, 64 runs (154 atoms): 1,735 to 4,875 s each on 4 vCPUs (AMD EPYC, Intel Xeon).", "r²SCAN relaxation, 128 runs (154 atoms): 93 to 988 s each on 16 vCPUs (AMD EPYC, Intel Xeon).", "HSE06 single point, 4 runs (154 atoms): 385 to 633 s each on 16 vCPUs (AMD EPYC, Intel Xeon)."]}